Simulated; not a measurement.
{"formula": "CoNi", "space_group": "Pmmn", "property": "plasma frequency and Fermi velocity", "method": {"name": "r²SCAN", "program": "The DFT code and BoltzTraP2 26.3.1", "known_error": "In our tests on 28 metals, its plasma frequencies missed the measured ones by 13% in the median and were mostly too high, most of all in the magnets Fe and FeSn, at 1.7 and 2.6 times the measured."}, "notes": ["BoltzTraP2 interpolated the bands from 720 irreducible k-points. The sums over the Fermi surface are at 300 K, without spin–orbit coupling. The plasma frequency is Drude's, unscreened. All electrons are taken to have one mean free path λ, which isn't calculated. Correlations that make electrons heavier are left out.", "These are the figures of the magnetic order that is given, and can change much with that order.", "The remaining notes are on the crystal's structure and ground state.", "r²SCAN puts the magnetic metals Cr, Fe and Co too low in energy beside many of their compounds, so one that has been made can seem unstable, most of all where that element is among its competing phases.", "r²SCAN can give a metal moments that are too large, or that the real one lacks, and can choose the wrong order."], "values": {"plasma_frequency_eV": 6.82, "rms_fermi_velocity_1e5_m_per_s": 4.51, "resistivity_times_mean_free_path_1e-16_ohm_m2": 6.61, "lowest_plasma_frequency_eV": 6.23, "highest_plasma_frequency_eV": 7.34, "resistivity_times_mean_free_path_along_best_axis_1e-16_ohm_m2": 5.75, "resistivity_times_mean_free_path_along_worst_axis_1e-16_ohm_m2": 8.9, "spin_polarisation_of_current_percent": 57}, "structure": {"origin_choice": 2, "cell": {"a": 2.462, "b": 3.977, "c": 4.325}, "sites": [["Co", "2a", 0.25, 0.25, 0.087], ["Ni", "2b", 0.25, 0.75, 0.4179]], "relaxed_in": "r²SCAN", "starting_structure": "a calculated one from the Alexandria database"}, "ground_state": {"method": "r²SCAN", "program": "dft", "energy_above_hull_meV_per_atom": 35, "magnetic_order": "ferromagnetic"}, "notes_on_the_results": {"notes": ["The plasma frequency is 7.34 eV along a, 6.84 along b and 6.23 along c, with a root mean square of 6.82.", "The resistivity times λ is 5.75 × 10⁻¹⁶ Ω m² along a, 5.96 along b and 8.90 along c, with a harmonic mean of 6.61.", "The mean plasma frequency is 6.04 eV for the majority spin and 3.17 eV for the minority spin, which add in squares. In these sums the two spins have 0.13 and 0.80 states per eV and atom, with root-mean-square velocities of 10.6 and 2.26 × 10⁵ m/s. With one relaxation time, the current's spin polarisation is 57%, in favour of the majority spin.", "The remaining notes are on the crystal's structure and ground state.", "The crystal lies 35 meV per atom above another structure of this formula, one from our own calculations in space group Pmma."]}, "run_times": {"this_property": ["r²SCAN single point with band energies, 3 runs (4 atoms, 4,752 k-points, spin-polarised): from 15 s (bands at 287 k-points) to 36 s (bands at 320 k-points) on 16 vCPUs (Intel Xeon), summing to 76 s.", "BoltzTraP2, band interpolation and Boltzmann transport, 2 runs (4 atoms, 12 bands): 19 s (720 irreducible k-points) and 20 s (287 irreducible k-points) on 4 vCPUs (AMD EPYC).", "Together these used 23 vCPU-minutes."]}}